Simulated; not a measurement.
{"formula": "Au0.254Ag0.746", "space_group": "Fm-3m", "property": "random alloy", "of": {"alloy": "Au1-xAgx", "x": 0.746}, "method": {"name": "r²SCAN on a special quasirandom cell of 63 atoms, at 0 K and without the entropy of mixing", "program": "The DFT code, and icet 4.0 for the arrangement", "known_error": "In our tests on six alloys of two metals, the mixing energy missed the measured or fitted one by 17 meV per atom on average, and by 48 in Cu–Au."}, "notes": ["Neither end member was found to have moments, and the cell was calculated without spin.", "The distances are means over each shared site's 12 nearest atoms.", "The formation energy is relative to fcc Ag and fcc Au.", "Our list of phases has no other structure of this formula, so none was compared."], "structure": {"cell": {"a": 4.108}, "sites": [[{"Au": 0.254, "Ag": 0.746}, "4a", 0, 0, 0]], "relaxed_in": "r²SCAN", "starting_structure": "one between the relaxed Au and Ag, both begun in the structure of Au, which is a measured one from the Crystallography Open Database"}, "values": {"mixing_energy_meV_per_atom": -45.0, "interaction_parameter_eV_per_shared_site": -0.238, "formation_energy_eV_per_atom": -0.043, "density_g_per_cm3": 12.5, "volume_Å3_per_atom": 17.34, "volume_above_vegards_law_percent": -0.1, "mean_nearest_neighbour_distances_Å": {"Au–Au": 2.92, "Au–Ag": 2.9, "Ag–Ag": 2.9}}, "ground_state": {"method": "r²SCAN", "program": "dft", "energy_above_hull_meV_per_atom": 17}, "notes_on_the_results": {"notes": ["Among measured and predicted phases the hull is of Ag3Au (Pm-3m) and Ag4Au3 (Immm), and lies 62 meV per atom below the end members in this structure, from which the mixing energy is taken.", "The mixing energy takes the end members on the cell's own k-points, and would be −47.4 meV per atom with them on their usual meshes. In our tests on small cells of metals, the k-points left errors of up to 4 meV per atom in the mixing energy.", "The structure is the supercell's average, in Au's symmetry, and the atoms lie up to 0.04 Å from its sites. A learned potential took the relaxation's first steps, and DFT finished it."]}, "run_times": {"this_property": ["r²SCAN single point, 9 runs (1 atom): from 1 s (14×14×14 k-mesh, light settings) to 35 s (6,300 k-points) on 4 vCPUs, summing to 72 s.", "r²SCAN single point (63 atoms, 100 k-points): 44 min on 16 vCPUs (AMD EPYC).", "r²SCAN relaxation, 6 runs (1 atom): from 2 s (2,000 k-points, 2 steps) to 10 s (23×23×23 k-mesh, 4 steps) on 4 vCPUs, summing to 36 s.", "r²SCAN relaxation (63 atoms, 48 k-points, 5 steps): 55 min on 16 vCPUs (AMD EPYC).", "r²SCAN single point with band energies, 2 runs (1 atom, 14×14×14 k-mesh): 2 s (bands at 332 k-points) and 2 s (bands at 376 k-points) on 4 vCPUs.", "r²SCAN single point with density of states (1 atom, 20×20×20 k-mesh): 2 s on 4 vCPUs (Intel Xeon).", "r²SCAN+SOC single point with density of states (1 atom, 20×20×20 k-mesh): 10 s on 4 vCPUs (Intel Xeon).", "The learned potential PET-MAD, first guess at the structure, which DFT may not use (1 atom): 10 s on 4 vCPUs (AMD EPYC).", "The learned potential PET-MAD, relaxations of the shaken end members, with the choice of their supercell (63 atoms): 39 s on 4 vCPUs (AMD EPYC).", "icet and the learned potential PET-MAD, search for a special quasirandom structure, and its relaxation to start DFT from (63 atoms): 30 s on 4 vCPUs (AMD EPYC).", "Together these used 27 vCPU-hours.", "Of these, the runs added for a random alloy's supercell used 27 vCPU-hours.", "Its runs, timed or not, include those on its pure end members."]}}